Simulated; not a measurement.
{"conductor": "TiSi2 (C54)", "space_group": "Fddd", "boundary": "(331) twin boundary", "disorientation_deg": 63, "series": ["The resistance of grain boundaries in TiSi2 (C54): twins by 180° about the boundary's normal", "The resistance of the (331) twin boundary in C54 conductors"], "method": "Landauer transmission at zero bias between two semi-infinite perfect crystals, from plane-wave PAW DFT in our DFT code, in r²SCAN, PBEsol and LAK (the meta-GGA of Lebeda, Aschebrock and Kümmel), all on one structure. The junction's potential comes from a slab of 210 atoms, with about 15 Å or more of each crystal, k-points that span 38 Å or more, a Gaussian smearing of 0.1 eV and no search for lower electronic states. The program then solved that slab again with Fermi–Dirac occupations at 300 K, on k-points that it chose for an error of 1% in the resistance (90 inequivalent ones in r²SCAN, where the table of runs counts the first run's). Each crystal's potential comes from a bulk run of its own. The plane waves fade out smoothly around 360 eV in r²SCAN, 330 eV in PBEsol and 570 eV in LAK. The conductance per area, G, is averaged over the electrons' energies at 300 K, with the atoms at rest, and is summed over 465 inequivalent k-points in r²SCAN, which the program refined. With G₁ and G₂ the perfect crystals' ballistic conductances, the specific resistance is 1/G − (1/G₁ + 1/G₂)/2, a formula that takes the arriving electrons' directions to be randomised. 1 fΩ m² is 10⁻¹⁵ Ω m².", "structure_found_by": "The clean boundary is flat, ordered and at 0 K. 602 trials on interatomic potentials, ranked by the learned potential PET-MAD, proposed its forms, at the crystal's own composition. r²SCAN relaxed the best in a periodic bicrystal, whose boundaries are about 12 Å apart, and this is the lowest that ended soundly, or the simplest that ties with it. It was then set between two perfect crystals at r²SCAN's lattice, which were held at the offset of that bicrystal's grains, and r²SCAN relaxed the 18 Å between them again, in a slab with about 7 Å or more of each.", "tests": "On 15 ordered grain boundaries in 11 conductors, 25 Å of each crystal in the slab changed the resistance by at most 0.5%. Relaxing a region about 10 Å thicker around each of those boundaries changed its resistance by at most 2%. As a second code, SIESTA with TBtrans repeated 200 of our smaller ordered boundaries in PBEsol, on the same structures and by the same formula. Of those, 95 had a guest, and 183 were drawn at random. It gave no result on 2 more. Our DFT code's whole resistance differed from SIESTA's by a median 1.3%, and by at most 20%.", "lab_check": "We found no usable measurement of the resistance of a boundary or fault in such a compound. On elemental metals' clean boundaries this method missed its lab check, as in earlier studies, since real polycrystals resisted up to several times as much.", "results": {"r²SCAN": {"specific_resistance_fOhm_m2": 1.89, "conductance_per_fOhm_m2": 0.2922, "perfect_crystal's_ballistic_conductance_per_fOhm_m2": 0.653, "percent_of_channels_reflected": 55.2, "program's_estimate_of_the_k_sum's_error_in_the_conductance_percent": 0.7}, "PBEsol": {"specific_resistance_fOhm_m2": 1.9, "conductance_per_fOhm_m2": 0.2911, "perfect_crystal's_ballistic_conductance_per_fOhm_m2": 0.652, "percent_of_channels_reflected": 55.3, "program's_estimate_of_the_k_sum's_error_in_the_conductance_percent": 0.7}, "LAK": {"specific_resistance_fOhm_m2": 1.86, "conductance_per_fOhm_m2": 0.2952, "perfect_crystal's_ballistic_conductance_per_fOhm_m2": 0.656, "percent_of_channels_reflected": 55.0, "program's_estimate_of_the_k_sum's_error_in_the_conductance_percent": 0.7}}, "range_across_methods_as_percent_of_their_mean": 2.0, "resistivity_that_one_such_boundary_across_a_line_every_10_nm_would_add_uOhm_cm": {"r²SCAN": 18.9, "PBEsol": 19.0, "LAK": 18.6}, "copper_calculated_likewise": {"boundary": "Σ5 (210)[001] symmetric tilt boundary", "specific_resistance_fOhm_m2": {"r²SCAN": 0.142, "PBEsol": 0.14, "LAK": 0.146}, "this_boundary's_over_that": {"r²SCAN": 13, "PBEsol": 14, "LAK": 13}}, "the_boundary": {"about": "In r²SCAN, for the clean boundary in the periodic bicrystal. A bond joins unlike atoms within 3.47 Å. An atom is disturbed if its neighbours lie, as a root mean square, over a tenth of the shortest bond from their places in either grain.", "lattice_constants_A": [4.779, 8.228, 8.521], "energy_J_m2": 0.984, "excess_volume_A3_per_A2": 0.01, "repeat's_area_A2": 61.6, "the_boundary's_plane_is": "a glide plane", "disturbed_atoms_per_nm2": 26.0, "net_bonds_missing_per_nm2": 3.2, "shortest_distances_A": {"bicrystal": {"Si–Si": 2.47, "Si–Ti": 2.47, "Ti–Ti": 2.89}, "bulk": {"Si–Si": 2.52, "Si–Ti": 2.55, "Ti–Ti": 3.19}}}, "its_electrons": {"method": "r²SCAN", "percent_reflected_at_0.15_eV_below_the_Fermi_level_at_it_and_0.15_eV_above": [53, 55, 55], "least_and_most_Bader_charge_e": {"between_the_crystals": {"Si": [-0.78, -0.53], "Ti": [1.17, 1.25]}, "in_the_lower_crystal": {"Si": -0.62, "Ti": 1.25}}}, "structure": {"repeat_in_the_plane_A": [[4.7576, 0.0, 0.0], [1.2001, 12.9482, 0.0]], "lower_crystal": {"fills_the_heights_below_A": 3.403, "vectors_A": [[-4.7576, 0.0, 0.0], [-1.2001, -12.9482, 0.0], [1.2001, 4.5359, 1.3598]], "atoms_A": [["Ti", 1.521, 9.484, 11.392], ["Ti", 2.7, 11.257, 9.013], ["Si", 5.035, 12.923, 5.97], ["Si", 2.723, 13.138, 7.296], ["Si", 5.101, 11.035, 7.636], ["Si", 0.299, 11.48, 10.389]]}, "atoms_between_A": [["Si", 2.693, 10.381, 3.563], ["Ti", 3.859, 6.063, 3.574], ["Si", 0.254, 1.751, 3.593], ["Si", 5.078, 4.065, 4.579], ["Ti", 2.667, 12.701, 4.606], ["Si", 3.843, 8.392, 4.602], ["Si", 2.693, 1.967, 4.906], ["Ti", 5.056, 10.603, 4.939], ["Si", 1.465, 6.28, 4.94], ["Si", 1.531, 8.606, 5.926], ["Ti", 2.679, 4.289, 5.957], ["Si", 5.01, 12.931, 5.98], ["Si", 3.917, 6.5, 6.253], ["Ti", 0.291, 2.182, 6.288], ["Si", 2.664, 10.81, 6.313], ["Ti", 3.897, 8.814, 7.31], ["Si", 1.495, 0.171, 7.302], ["Si", 5.035, 4.517, 7.319], ["Ti", 1.534, 6.718, 7.635], ["Si", 5.098, 11.043, 7.63], ["Si", 2.625, 2.405, 7.657], ["Si", 1.512, 9.045, 8.654], ["Si", 2.71, 4.73, 8.659], ["Ti", 3.815, 0.412, 8.718], ["Si", 0.31, 2.625, 8.95], ["Si", 3.897, 6.916, 9.006], ["Ti", 2.705, 11.255, 9.07], ["Si", 3.976, 9.23, 9.984], ["Ti", 5.061, 4.932, 10.103], ["Si", 1.335, 0.65, 10.096], ["Ti", 2.694, 2.821, 10.29], ["Si", 1.67, 7.102, 10.307], ["Si", 5.084, 11.409, 10.323], ["Ti", 1.577, 9.428, 11.39], ["Si", 3.687, 0.798, 11.461], ["Si", 2.578, 5.107, 11.54], ["Si", 0.565, 2.938, 11.586], ["Ti", 4.134, 7.366, 11.665], ["Si", 3.012, 11.683, 11.685], ["Si", 4.791, 5.208, 12.806], ["Ti", 1.155, 0.892, 12.827], ["Si", 3.544, 9.412, 12.905], ["Si", 5.557, 11.581, 12.952], ["Si", 1.909, 7.272, 13.031], ["Ti", 3.355, 2.954, 13.101], ["Si", 2.105, 4.935, 14.169], ["Si", 3.449, 0.628, 14.184], ["Ti", 0.915, 9.295, 14.202], ["Si", 4.314, 7.124, 14.395], ["Ti", 3.282, 11.406, 14.389], ["Si", 0.997, 2.756, 14.508], ["Ti", 4.483, 4.781, 15.421], ["Si", 0.918, 0.442, 15.485], ["Si", 3.289, 9.1, 15.541], ["Ti", 2.037, 6.886, 15.773], ["Si", 5.688, 11.204, 15.832], ["Si", 3.29, 2.571, 15.837], ["Si", 0.846, 8.879, 16.835], ["Si", 2.119, 4.569, 16.861], ["Ti", 3.313, 0.244, 16.857], ["Si", 3.256, 10.991, 17.173], ["Si", 4.474, 6.645, 17.189], ["Ti", 0.918, 2.34, 17.182], ["Si", 4.442, 4.336, 18.179], ["Ti", 3.27, 8.656, 18.204], ["Si", 0.938, 0.026, 18.238], ["Si", 2.031, 6.457, 18.512], ["Ti", 5.658, 10.763, 18.534], ["Si", 3.31, 2.132, 18.565], ["Si", 4.444, 12.754, 19.552], ["Ti", 2.078, 4.129, 19.553], ["Si", 0.914, 8.441, 19.586], ["Si", 0.864, 1.918, 19.89], ["Ti", 4.446, 6.227, 19.885], ["Si", 3.299, 10.539, 19.913], ["Si", 3.233, 8.225, 20.899], ["Ti", 2.081, 12.537, 20.917], ["Si", 4.472, 3.906, 20.929]], "upper_crystal": {"fills_the_heights_above_A": 21.088, "vectors_A": [[4.7576, 0.0, 0.0], [1.2001, 12.9482, 0.0], [-1.2001, -4.5359, 1.3598]], "atoms_A": [["Ti", 4.436, 3.464, 23.638], ["Ti", 3.257, 1.691, 21.258], ["Si", 0.923, 0.025, 18.216], ["Si", 3.235, -0.19, 19.542], ["Si", 0.856, 1.913, 19.882], ["Si", 5.659, 1.468, 22.635]]}}, "run_times": ["r²SCAN relaxation between two leads, in our DFT code (138 atoms): 19 s on one H200.", "r²SCAN transmission in our DFT code (210 atoms): 174 s on one H200.", "PBEsol transmission in our DFT code (210 atoms): 148 s on one H200.", "LAK transmission in our DFT code (210 atoms): 378 s on one H200."]}